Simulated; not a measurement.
{"formula": "Na2ZnGeSe4", "space_group": "I-4", "property": "spin–orbit splittings at the band edges", "method": {"name": "r²SCAN with spin–orbit coupling", "program": "dft", "known_error": "In our tests on 11 semiconductors with no atom heavier than tellurium, r²SCAN's split-off energies were typically 5% under the measured ones (in Carrier and Wei, arXiv:cond-mat/0403409), while its gaps are usually too narrow, and its spin splittings have had only one test against measurement (Sakano et al., arXiv:1205.3005)."}, "notes": ["The bands, and so the gap, were made self-consistent with spin–orbit coupling, with no atom moved.", "Coordinates of k are in the reciprocal axes of the conventional cell.", "The remaining notes are on the crystal's structure and ground state.", "The gap in r²SCAN+rVV10 is typically 20 to 30% too narrow, by our tests."], "caution": "Some of these results are doubtful; see the notes after them.", "values": {"r²SCAN_gap_without_the_coupling_eV": 2.19, "r²SCAN_gap_with_the_coupling_eV": 2.15, "valence_top_at": "near k = (0.02, 0.02, 0)", "conduction_bottom_at": "Γ", "valence_spin_splitting_meV": 10, "valence_spin_splitting_coefficient_α_eV_Å": 0.18, "conduction_spin_splitting_meV": 0, "conduction_spin_splitting_coefficient_α_eV_Å": "under 0.05"}, "structure": {"cell": {"a": 6.712, "c": 9.108}, "sites": [["Na", "2a", 0, 0, 0], ["Na", "2c", 0, 0.5, 0.25], ["Zn", "2b", 0, 0, 0.5], ["Ge", "2d", 0, 0.5, 0.75], ["Se", "8g", 0.1896, 0.2647, 0.6177]], "relaxed_in": "r²SCAN+rVV10", "starting_structure": "a calculated one, made by putting other elements into a structure from the Materials Project or the Crystallography Open Database and relaxing it with the learned potential PET-OMat"}, "ground_state": {"method": "r²SCAN+rVV10", "program": "dft", "energy_above_hull_meV_per_atom": 20, "magnetic_order": "none"}, "notes_on_the_results": {"notes": ["Without the coupling, the valence edge at Γ has three levels within 585 meV. With it, the second pair of levels there lies 503 meV lower than the first, and the third 792 meV lower. The closest fit to one threefold level has a split-off energy of 373 meV. That doesn't count as a value, since levels so far apart may be unrelated, and fit by chance.", "Without the coupling, the conduction edge isn't a threefold level that lies clear of the other bands, so it gets no split-off energy.", "Spins at the valence edge: the band's two branches lie 10 meV apart. The edge lies 0.028 Å⁻¹ from Γ, where time reversal makes them meet, and 1.6 meV higher than the band there. Near Γ they part by 2αk, with a linear coefficient α of 0.18 eV Å across [0 0 1] and next to nothing along it. The spins turn the opposite way to k as k goes round the point, in Dresselhaus's pattern. Their component along any one axis makes up at most 50% of their squared length, with each direction of k weighted by its splitting squared. Rashba's pattern makes up 0% of the spins' squared length, with the same weights.", "Spins at the conduction edge: the band's two branches lie within 1 meV of each other. Near Γ they have no splitting that is linear in k, or one with a coefficient under 0.05 eV Å. The fit gives about 0.019, which is too small to be resolved here."]}, "run_times": {"this_property": ["r²SCAN single point, 2 runs (8 atoms): 15 s (4×4×4 k-mesh) and 27 s (192 k-points) on 4 vCPUs (Intel Xeon).", "r²SCAN single point with band energies, 2 runs (8 atoms, 4×4×4 k-mesh): 10 s (bands at 3 k-points) and 21 s (bands at 54 k-points) on 4 vCPUs (Intel Xeon).", "r²SCAN+SOC single point with band energies (8 atoms, 4×4×4 k-mesh, with a search for the band edges over many further k-points): 31 s on 16 vCPUs (Intel Xeon).", "Together these used 13 vCPU-minutes."]}}